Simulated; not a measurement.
{"formula": "Cd4TeSe3", "space_group": "P-43m", "property": "lattice thermal conductivity", "of": {"temperature_K": 600}, "method": {"name": "the phonons' Boltzmann equation with three-phonon, four-phonon and isotope scattering, and wave-like tunnelling between branches, on forces from r²SCAN+rVV10", "program": "The DFT code, phono3py 4.13 and FourPhonon 1.3, with our own scripts for the force constants", "known_error": "In our tests near 300 K, some in PBEsol, crystals that were too anharmonic for this method or had imaginary modes came out at 0.3 to 4 times the measured value."}, "notes": ["The conductivity is the ordered model's. Scattering by disorder is left out, so the disordered alloy's may be several times lower, above all where it mixes unlike masses.", "Wavevectors q are in the reciprocal axes of the conventional cell.", "The values leave out spin–orbit coupling.", "The remaining notes are on the crystal's structure and ground state.", "Without spin–orbit coupling, a narrow gap in r²SCAN+rVV10 of a compound of Sb, Te, Hg or Tl can be too wide as well as too narrow.", "With spin–orbit coupling a gap in r²SCAN+rVV10 is usually too narrow, so it needn't be nearer the real one than the gap without."], "caution": "Some of these results are doubtful; see the notes after them.", "values": {"conductivity_W_per_m_K": null}, "structure": {"cell": {"a": 6.206}, "sites": [["Cd", "4e", 0.2589, 0.2589, 0.2589], ["Te", "1a", 0, 0, 0], ["Se", "3c", 0, 0.5, 0.5]], "relaxed_in": "r²SCAN+rVV10", "starting_structure": "an ordered model of a disordered alloy, made by putting other elements into a structure from the Materials Project or the Crystallography Open Database and relaxing it with the learned potential PET-OMat"}, "ground_state": {"method": "r²SCAN+rVV10", "program": "dft", "energy_above_hull_meV_per_atom": 11, "magnetic_order": "none"}, "notes_on_the_results": {"notes": ["The conductivity isn't settled, since in displacements as large as thermal motion's at 600 K the cubic forces are 34.4% of the harmonic ones, and we trust force constants of the lattice at rest only up to 30%. Its phonons' widths are on average 7.5% of their frequencies. The fitted force constants give no imaginary phonon.", "The solution itself came to 1.53 W/(m K), as a mean over directions. That and the figures below may be far off, and count as no values. In our tests, crystals that were too anharmonic mostly came out at 0.4 to 0.9 times their measured conductivities, but CuI at 4 times. The force constants were fitted to the forces in 78 randomly displaced supercells, with Born charges found by perturbation theory with r²SCAN.", "The heat capacity is 1.37 MJ/(m³ K). In displacements as large as classical thermal motion's, the cubic forces are 34% of the harmonic ones. The strongest bonds set that figure, which says little of a loosely held atom. Over all the modes, most of which carry little heat, the phonons' widths are on average 7.5% of their frequencies, and would be 4.1% without four-phonon scattering. Four-phonon collisions make 45% of the scattering of those that carry the heat.", "Half of the heat is carried by phonons below 24 cm⁻¹, and nine tenths below 80, in a spectrum that reaches 197 and whose widest gap runs from 139 to 150. Half is carried by free paths of over 29 nm, in modes that hold 1.00% of the heat capacity. Half is carried by phonons that are faster than 1.7 km/s, and half by those that live longer than 21 ps. These medians follow whichever modes still carry the heat, so more scattering can raise them.", "By frequency, in steps of 20 cm⁻¹ from zero, the shares of the heat are 37, 36, 12, 5, 5 and 4%, with 1% above 120. By branch, counted from the lowest at each wavevector, the first 6 carry 27, 28, 16, 1, 2 and 3%, and the other 18 together 23%.", "These are the 8 modes with the largest shares of the heat on this mesh of 1,331 wavevectors, each with its number of equivalent wavevectors, its frequency, speed and lifetime, and their joint share: branch 3 at q = (1/11, 0, 0), ×6, 16 cm⁻¹, 3.3 km/s, 69 ps, 7.8%; branch 2 at q = (1/11, 0, 0), ×6, 8 cm⁻¹, 1.7 km/s, 190 ps, 5.7%; branch 1 at q = (1/11, 0, 0), ×6, 8 cm⁻¹, 1.7 km/s, 190 ps, 5.7%; branch 3 at q = (1/11, 1/11, 0), ×12, 24 cm⁻¹, 3.4 km/s, 23 ps, 4.8%; branch 2 at q = (1/11, 1/11, 0), ×12, 14 cm⁻¹, 1.9 km/s, 57 ps, 3.8%; branch 2 at q = (2/11, 1/11, 0), ×24, 20 cm⁻¹, 1.7 km/s, 42 ps, 3.4%; branch 1 at q = (2/11, 1/11, 0), ×24, 15 cm⁻¹, 1.7 km/s, 40 ps, 3.2%; branch 1 at q = (1/11, 1/11, 0), ×12, 8 cm⁻¹, 1.1 km/s, 110 ps, 2.5%. The modes nearest Γ also stand for the longer waves that the mesh misses, so their shares, and those of the lowest frequencies, depend on the mesh. The four-phonon rates are sampled at random, so the lifetime and share of a mode that is scattered mostly that way can be far off.", "It would be 108% higher without four-phonon scattering, the same with one isotope of each element, and 1% lower by relaxation times, which treat every collision as resisting the flow. The rise without four-phonon scattering is more than those collisions' share suggests, partly since it rests on modes with little other scattering, which are sampled coarsely. Tunnelling between modes gives 10% of it, or 0.15 W/(m K), which is left out of the shares of the heat above. Tunnelling isn't calculated again for any figure in grains, with one isotope or without four-phonon scattering. Our own correction for the longest sound waves, which phono3py's mesh samples poorly, gives 12% of the conductivity. In grains of 100 nm, whose walls scatter every phonon, it is 1.07 W/(m K), or 70% as much.", "At 600 K its phonons are strongly damped. Heat then also shifts their frequencies, which is left out, and can change the value by a third or more.", "A separate calculation of its harmonic spectrum, by frozen waves, found no imaginary mode at its own wavevectors."]}, "run_times": {"this_property": ["Drawing of randomly displaced supercells: 1 s on 4 vCPUs (AMD EPYC).", "r²SCAN+rVV10 single point, 70 runs: from 7 s (32 atoms, 6 k-points) to 36 s (40 atoms, 18 k-points) on 16 vCPUs, summing to 17 min.", "r²SCAN+rVV10 single point, 12 runs (24 atoms): from 13 s (2×2×2 k-mesh) to 38 s (9 k-points) on 4 vCPUs, summing to 4.7 min.", "r²SCAN DFPT permittivity and Born charges with their ground state (8 atoms, 5×5×5 k-mesh, 7×7×7 k-mesh for the density and further k-points of its own for the field's response): 64 s on 16 vCPUs (AMD EPYC).", "phono3py and FourPhonon, phonon Boltzmann transport with three-phonon scattering and randomly sampled four-phonon processes, after a fit of force constants to given forces (8 atoms, 1,331 three-phonon q-points): 68 s on 16 vCPUs (AMD EPYC).", "Together these used 5.5 vCPU-hours."]}}